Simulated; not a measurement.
{"formula": "Sr2RhSbO6", "space_group": "P2_1/c", "property": "point defect", "of": {"defect": "Li on Sr's site"}, "method": {"name": "HSE06 supercell at one k-point, with the atoms held where r²SCAN left them after a search in PBEsol, and corrected for its size", "program": "VASP 6.6.1, with our DFT code for the band gap and the permittivities, and pydefect 0.10.1 for the correction"}, "notes": ["Charges from +1 to −1 were calculated, in a supercell of 80 atoms whose images lie 11.2 Å apart. There, at one mean-value k-point, away from Γ, VASP relaxed eight defect structures with PBEsol, and then, with r²SCAN, the best at each charge that the defect held. A relaxation stops, often at its first step in the second functional, once it is predicted to gain under 4 meV more in the first or 8 meV in the second, and that gain is counted. One that runs out of steps may have up to 50 meV left. The size correction (after Kumagai and Oba) uses a static permittivity of 14.4 to 15.7 by axis.", "Only the nearest neighbours are listed, so longer bonds may be left out."], "caution": "Some of these results are doubtful; see the notes after them.", "values": {"host_band_gap_eV": 2.03, "stable_charges": [0, -1], "transition_levels": [{"charges": "0/-1", "above_valence_band_eV": null, "below_conduction_band_eV": null}]}, "structure": {"cell": {"a": 5.649, "b": 5.61, "c": 9.743, "beta": 125.35}, "sites": [["Sr", "4e", 0.2438, 0.0292, 0.7491], ["Rh", "2a", 0, 0, 0], ["Sb", "2d", 0.5, 0, 0.5], ["O", "4e", 0.1867, 0.2125, 0.464], ["O", "4e", 0.253, 0.7211, 0.464], ["O", "4e", 0.3238, 0.0086, 0.255]], "relaxed_in": "r²SCAN", "starting_structure": "a calculated one from the Alexandria database"}, "ground_state": {"method": "r²SCAN", "program": "our DFT code", "energy_above_hull_meV_per_atom": 19, "magnetic_order": "none"}, "notes_on_the_results": {"notes": ["VASP then ran HSE06 on two of the defect's structures and on the perfect cell, with the atoms held. Those are the states that were stable in r²SCAN or might become so, and the hybrid hasn't tested any other charge. The valence-band top is the perfect cell's highest level, moved by r²SCAN's step from its k-point to the true top, and the gap of 2.0 eV is HSE06's by our DFT code. These values leave out spin–orbit coupling, which narrows the ground state's gap by 0.04 eV.", "A carrier is widely spread in the hybrid. In so small a cell its exchange with itself and the size correction then make its level too deep, so that isn't settled. In our tests such acceptors came out 0.15 to 0.35 eV deeper than measured.", "As the Fermi level rises through the gap, the defect's charge goes from 0 to −1. (0/−1) isn't settled, and came out 0.32 eV above the valence-band top and 1.71 eV below the conduction-band bottom. No positive state was found to be stable in the gap.", "Counting from the valence-band top, the study from r²SCAN's energies, in the same gap, has (0/−1) shallow, about 0.12 eV from the valence-band top by a hydrogen-like model.", "At a charge of −1, it has 4 O at 2.17 to 2.76 Å, where Sr had 8 O at 2.47 to 2.80 Å (of which 4 O are now 3.01 to 3.21 Å away), and lies 0.4 Å off the site. At a charge of 0, with one unpaired electron and 33% of the atoms' spin on two Rh, it has 4 O at 2.09 to 2.25 Å, where Sr had 8 O at 2.47 to 2.80 Å (of which 5 O are now 3.25 to 3.56 Å away), and lies 0.8 Å off the site.", "At a charge of 0 a carrier has a wide orbital, which in so small a cell gains up to 0.13 eV too much by exchange with itself, so it may be bound that much less.", "The remaining notes are on the crystal's structure and ground state.", "In our tests on compounds of Rh, Ir, Pd, Pt or Au with oxygen or a halogen, so narrow a gap in r²SCAN was typically 45 to 65% narrower than HSE06's, which may itself be too wide."], "on_the_method": {"known_error": "Only two deep acceptors' levels were checked, which were 0.06 and 0.13 eV deeper than measured."}}, "run_times": {"this_property": ["Our DFT code, r²SCAN single point (20 atoms, 36 k-points): 11 s on 4 vCPUs (Intel Xeon).", "Our DFT code, HSE06 single point with band energies (20 atoms, 75 k-points, bands at 1 k-point): 3.1 min on 16 vCPUs (Intel Xeon).", "Our DFT code, r²SCAN single point with band energies (20 atoms, 80 k-points, bands at 4 k-points): 16 s on 4 vCPUs (Intel Xeon).", "Our DFT code, r²SCAN DFPT Γ-point phonons, permittivity and Born charges with their ground state (20 atoms, 96 k-points, further k-points of its own for the field's response): 2.6 min on 16 vCPUs (Intel Xeon).", "pydefect, finite-size charge corrections, 9 runs: 2 to 3 s each on 4 vCPUs, summing to 22 s.", "Its runs, timed or not, include those on the perfect crystal, and the semilocal search for the defect's structures."]}}